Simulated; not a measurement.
{"series": "Se on P in BP", "what_changes": "the dopant's concentration, and with it the shape of its ordered array", "about": "These values are gathered from the members' own records, and the series may have further members that aren't given here. A pair of members is compared in the methods that have both. The methods disagree on it if two put it in opposite orders, each by more than any stated margin, and it's otherwise too close to tell if one is within that margin. Signs are counted likewise. A percentage is null where the mean size is within the margin. Agreement between methods doesn't show that they're right.", "quantities": [{"quantity": "free electrons for each dopant, with holes negative", "methods_and_checks": ["Plane-wave PAW calculations in VASP 6.6.1 (our patched build) of ordered supercells with the undoped lattice, on r²SCAN's structures (with rVV10 in a layered host), with no spin–orbit coupling. Our own script unfolds their bands onto the host's."], "members": [{"member": "1.56% of the P sites (6.7×10²⁰ cm⁻³)", "HSE06": 1.0, "r²SCAN": 1.0, "TASK": 1.0, "LAK": 1.0}, {"member": "3.12% of the P sites (1.3×10²¹ cm⁻³)", "HSE06": 1.0, "r²SCAN": 1.0, "TASK": 1.0, "LAK": 1.0}, {"member": "6.25% of the P sites (2.7×10²¹ cm⁻³)", "HSE06": 1.0, "r²SCAN": 1.0, "TASK": 1.0, "LAK": 1.0}], "agreement": {"margin": 0.15, "all methods": {"on_each_member's_sign": {"agree": 3, "disagree": 0}, "on_each_pair's_order": {"agree": 0, "disagree": 0, "too_close_to_tell": 3}}, "r²SCAN against HSE06": {"on_each_member's_sign": {"agree": 3, "disagree": 0}, "on_each_pair's_order": {"agree": 0, "disagree": 0, "too_close_to_tell": 3}, "mean_difference": 0.0, "mean_absolute_difference_as_percent_of_the_mean_size": 0.0, "mean_absolute_difference_in_changes_between_members_as_percent_of_their_mean_size": null}, "TASK against HSE06": {"on_each_member's_sign": {"agree": 3, "disagree": 0}, "on_each_pair's_order": {"agree": 0, "disagree": 0, "too_close_to_tell": 3}, "mean_difference": 0.0, "mean_absolute_difference_as_percent_of_the_mean_size": 0.0, "mean_absolute_difference_in_changes_between_members_as_percent_of_their_mean_size": null}, "LAK against HSE06": {"on_each_member's_sign": {"agree": 3, "disagree": 0}, "on_each_pair's_order": {"agree": 0, "disagree": 0, "too_close_to_tell": 3}, "mean_difference": 0.0, "mean_absolute_difference_as_percent_of_the_mean_size": 0.0, "mean_absolute_difference_in_changes_between_members_as_percent_of_their_mean_size": null}}}, {"quantity": "the change in the gap between the host's band edges, at the undoped lattice, in eV", "methods_and_checks": ["Plane-wave PAW calculations in VASP 6.6.1 (our patched build) of ordered supercells with the undoped lattice, on r²SCAN's structures (with rVV10 in a layered host), with no spin–orbit coupling. Our own script unfolds their bands onto the host's. None of these functionals has the carriers' dynamical screening, which narrows a real doped crystal's gap, and only the hybrid has part of their exchange. The gap's narrowing by carriers missed our check: for Si in β-Ga₂O₃ and Zn in GaAs, HSE06 gave only about 12% of that inferred from measurements, and the meta-GGAs about 5%. For 11 isovalent dopants in tetrahedral hosts and In₂O₃, HSE06's change of gap, with the lattice free, always had the measured sign, and a median error of 0.02 eV, or 18% (15 to 34% in the meta-GGAs). It missed our check on the differences between one host's dopants. The array's shape matters. For 147 dopants in two shapes of cell, scaled to one concentration, r²SCAN's change of gap differed by a median of 0.012 eV (28% of it), and for one in ten by over 0.04 eV, or more than its own size. The edges are the host's own, at Γ and at 0.82 of the way from Γ to X, and each is the mean of any states that the dopant splits, at one k-point of the cell. Its own states, a split-off one or another valley may lie further into the gap."], "members": [{"member": "1.56% of the P sites (6.7×10²⁰ cm⁻³)", "HSE06": -0.036, "r²SCAN": -0.019, "TASK": -0.017, "LAK": -0.023}, {"member": "3.12% of the P sites (1.3×10²¹ cm⁻³)", "HSE06": -0.039, "r²SCAN": -0.015, "TASK": -0.013, "LAK": -0.021}, {"member": "6.25% of the P sites (2.7×10²¹ cm⁻³)", "HSE06": -0.072, "r²SCAN": -0.016, "TASK": -0.01, "LAK": -0.025}], "agreement": {"margin": 0.01, "all methods": {"on_each_member's_sign": {"agree": 2, "disagree": 0, "too_close_to_tell": 1}, "on_each_pair's_order": {"agree": 0, "disagree": 0, "too_close_to_tell": 3}}, "r²SCAN against HSE06": {"on_each_member's_sign": {"agree": 3, "disagree": 0}, "on_each_pair's_order": {"agree": 0, "disagree": 0, "too_close_to_tell": 3}, "mean_difference": 0.0323, "mean_absolute_difference_as_percent_of_the_mean_size": 66.0, "mean_absolute_difference_in_changes_between_members_as_percent_of_their_mean_size": 108.3}, "TASK against HSE06": {"on_each_member's_sign": {"agree": 2, "disagree": 0, "too_close_to_tell": 1}, "on_each_pair's_order": {"agree": 0, "disagree": 0, "too_close_to_tell": 3}, "mean_difference": 0.0357, "mean_absolute_difference_as_percent_of_the_mean_size": 72.8, "mean_absolute_difference_in_changes_between_members_as_percent_of_their_mean_size": 119.4}, "LAK against HSE06": {"on_each_member's_sign": {"agree": 3, "disagree": 0}, "on_each_pair's_order": {"agree": 0, "disagree": 0, "too_close_to_tell": 3}, "mean_difference": 0.026, "mean_absolute_difference_as_percent_of_the_mean_size": 53.1, "mean_absolute_difference_in_changes_between_members_as_percent_of_their_mean_size": 94.4}}}, {"quantity": "the change in the gap once the lattice is free, in eV", "methods_and_checks": ["Plane-wave PAW calculations in VASP 6.6.1 (our patched build) of ordered supercells with the undoped lattice, on r²SCAN's structures (with rVV10 in a layered host), with no spin–orbit coupling. Our own script unfolds their bands onto the host's. None of these functionals has the carriers' dynamical screening, which narrows a real doped crystal's gap, and only the hybrid has part of their exchange. The gap's narrowing by carriers missed our check: for Si in β-Ga₂O₃ and Zn in GaAs, HSE06 gave only about 12% of that inferred from measurements, and the meta-GGAs about 5%. For 11 isovalent dopants in tetrahedral hosts and In₂O₃, HSE06's change of gap, with the lattice free, always had the measured sign, and a median error of 0.02 eV, or 18% (15 to 34% in the meta-GGAs). It missed our check on the differences between one host's dopants. The array's shape matters. For 147 dopants in two shapes of cell, scaled to one concentration, r²SCAN's change of gap differed by a median of 0.012 eV (28% of it), and for one in ten by over 0.04 eV, or more than its own size. The edges are the host's own, at Γ and at 0.82 of the way from Γ to X, and each is the mean of any states that the dopant splits, at one k-point of the cell. Its own states, a split-off one or another valley may lie further into the gap. To that is added the undoped host's change of gap, in r²SCAN, under the strain that would free the doped cell."], "members": [{"member": "1.56% of the P sites (6.7×10²⁰ cm⁻³)", "HSE06": -0.033, "r²SCAN": -0.015, "TASK": -0.014, "LAK": -0.019}, {"member": "3.12% of the P sites (1.3×10²¹ cm⁻³)", "HSE06": -0.031, "r²SCAN": -0.008, "TASK": -0.005, "LAK": -0.014}, {"member": "6.25% of the P sites (2.7×10²¹ cm⁻³)", "HSE06": -0.056, "r²SCAN": 0.0, "TASK": 0.006, "LAK": -0.009}], "agreement": {"margin": 0.01, "all methods": {"on_each_member's_sign": {"agree": 1, "disagree": 0, "too_close_to_tell": 2}, "on_each_pair's_order": {"agree": 0, "disagree": 2, "too_close_to_tell": 1}}, "r²SCAN against HSE06": {"on_each_member's_sign": {"agree": 1, "disagree": 0, "too_close_to_tell": 2}, "on_each_pair's_order": {"agree": 0, "disagree": 1, "too_close_to_tell": 2}, "mean_difference": 0.0323, "mean_absolute_difference_as_percent_of_the_mean_size": 80.8, "mean_absolute_difference_in_changes_between_members_as_percent_of_their_mean_size": 152.0}, "TASK against HSE06": {"on_each_member's_sign": {"agree": 1, "disagree": 0, "too_close_to_tell": 2}, "on_each_pair's_order": {"agree": 0, "disagree": 2, "too_close_to_tell": 1}, "mean_difference": 0.0357, "mean_absolute_difference_as_percent_of_the_mean_size": 89.2, "mean_absolute_difference_in_changes_between_members_as_percent_of_their_mean_size": 172.0}, "LAK against HSE06": {"on_each_member's_sign": {"agree": 2, "disagree": 0, "too_close_to_tell": 1}, "on_each_pair's_order": {"agree": 0, "disagree": 0, "too_close_to_tell": 3}, "mean_difference": 0.026, "mean_absolute_difference_as_percent_of_the_mean_size": 65.0, "mean_absolute_difference_in_changes_between_members_as_percent_of_their_mean_size": 132.0}}}, {"quantity": "the Fermi level's depth into the conduction band, in eV", "methods_and_checks": ["Plane-wave PAW calculations in VASP 6.6.1 (our patched build) of ordered supercells with the undoped lattice, on r²SCAN's structures (with rVV10 in a layered host), with no spin–orbit coupling. Our own script unfolds their bands onto the host's. The rise of the absorption edge, or of the Fermi level over the valence edge, missed our check: for 10 donors in oxides and GaN, HSE06's was always above the measured one, by a median of 0.24 eV, or 82%, and the meta-GGAs' by 0.23 to 0.29 eV. It had the right order in 39 of the 41 pairs of one lab's samples that differ by over 0.05 eV. Between two shapes of cell, for 120 donors and acceptors in r²SCAN, the dopant's effect on the Fermi level differed by a median of 0.006 eV (2% of its depth), and for one in ten by over 0.04 eV (9%). Its effect on the mass differed by under 4% of the mass for nine in ten."], "members": [{"member": "1.56% of the P sites (6.7×10²⁰ cm⁻³)", "HSE06": 0.194, "r²SCAN": 0.187, "TASK": 0.194, "LAK": 0.181}, {"member": "3.12% of the P sites (1.3×10²¹ cm⁻³)", "HSE06": 0.291, "r²SCAN": 0.289, "TASK": 0.305, "LAK": 0.281}, {"member": "6.25% of the P sites (2.7×10²¹ cm⁻³)", "HSE06": 0.467, "r²SCAN": 0.449, "TASK": 0.477, "LAK": 0.441}], "agreement": {"margin": 0.03, "all methods": {"on_each_member's_sign": {"agree": 3, "disagree": 0}, "on_each_pair's_order": {"agree": 3, "disagree": 0}}, "r²SCAN against HSE06": {"on_each_member's_sign": {"agree": 3, "disagree": 0}, "on_each_pair's_order": {"agree": 3, "disagree": 0}, "mean_difference": -0.009, "mean_absolute_difference_as_percent_of_the_mean_size": 2.8, "mean_absolute_difference_in_changes_between_members_as_percent_of_their_mean_size": 5.9}, "TASK against HSE06": {"on_each_member's_sign": {"agree": 3, "disagree": 0}, "on_each_pair's_order": {"agree": 3, "disagree": 0}, "mean_difference": 0.008, "mean_absolute_difference_as_percent_of_the_mean_size": 2.5, "mean_absolute_difference_in_changes_between_members_as_percent_of_their_mean_size": 5.1}, "LAK against HSE06": {"on_each_member's_sign": {"agree": 3, "disagree": 0}, "on_each_pair's_order": {"agree": 3, "disagree": 0}, "mean_difference": -0.0163, "mean_absolute_difference_as_percent_of_the_mean_size": 5.1, "mean_absolute_difference_in_changes_between_members_as_percent_of_their_mean_size": 5.9}}}, {"quantity": "the electrons' optical mass, in free electron masses", "methods_and_checks": ["Plane-wave PAW calculations in VASP 6.6.1 (our patched build) of ordered supercells with the undoped lattice, on r²SCAN's structures (with rVV10 in a layered host), with no spin–orbit coupling. Our own script unfolds their bands onto the host's. The masses missed our check against measured plasma energies: for 10 pairs of host and dopant, HSE06's median error was 32%, and the meta-GGAs' 19 to 34%. In HSE06, Mo in In₂O₃ got no mass, and counts as a miss. P in Ge was within 1%, Sn in In₂O₃ about 10% too light, C in GaAs 45% too heavy, and Nb in SrTiO₃ 65% too light. Two labs' masses for Al in ZnO themselves differ by a factor of 1.8. Between two shapes of cell, for 120 donors and acceptors in r²SCAN, the dopant's effect on the Fermi level differed by a median of 0.006 eV (2% of its depth), and for one in ten by over 0.04 eV (9%). Its effect on the mass differed by under 4% of the mass for nine in ten."], "members": [{"member": "1.56% of the P sites (6.7×10²⁰ cm⁻³)", "HSE06": 0.375, "r²SCAN": 0.383, "TASK": 0.356, "LAK": 0.385}, {"member": "3.12% of the P sites (1.3×10²¹ cm⁻³)", "HSE06": 0.426, "r²SCAN": 0.431, "TASK": 0.399, "LAK": 0.435}, {"member": "6.25% of the P sites (2.7×10²¹ cm⁻³)", "HSE06": 0.432, "r²SCAN": 0.451, "TASK": 0.424, "LAK": 0.46}], "agreement": {"margin": 0.03, "all methods": {"on_each_member's_sign": {"agree": 3, "disagree": 0}, "on_each_pair's_order": {"agree": 2, "disagree": 0, "too_close_to_tell": 1}}, "r²SCAN against HSE06": {"on_each_member's_sign": {"agree": 3, "disagree": 0}, "on_each_pair's_order": {"agree": 2, "disagree": 0, "too_close_to_tell": 1}, "mean_difference": 0.0107, "mean_absolute_difference_as_percent_of_the_mean_size": 2.6, "mean_absolute_difference_in_changes_between_members_as_percent_of_their_mean_size": 24.6}, "TASK against HSE06": {"on_each_member's_sign": {"agree": 3, "disagree": 0}, "on_each_pair's_order": {"agree": 2, "disagree": 0, "too_close_to_tell": 1}, "mean_difference": -0.018, "mean_absolute_difference_as_percent_of_the_mean_size": 4.4, "mean_absolute_difference_in_changes_between_members_as_percent_of_their_mean_size": 33.3}, "LAK against HSE06": {"on_each_member's_sign": {"agree": 3, "disagree": 0}, "on_each_pair's_order": {"agree": 2, "disagree": 0, "too_close_to_tell": 1}, "mean_difference": 0.0157, "mean_absolute_difference_as_percent_of_the_mean_size": 3.8, "mean_absolute_difference_in_changes_between_members_as_percent_of_their_mean_size": 33.3}}}, {"quantity": "the electrons' optical mass over that of the undoped host's rigid bands with as many, less one, in %", "methods_and_checks": ["Plane-wave PAW calculations in VASP 6.6.1 (our patched build) of ordered supercells with the undoped lattice, on r²SCAN's structures (with rVV10 in a layered host), with no spin–orbit coupling. Our own script unfolds their bands onto the host's. Between two shapes of cell, for 120 donors and acceptors in r²SCAN, the dopant's effect on the Fermi level differed by a median of 0.006 eV (2% of its depth), and for one in ten by over 0.04 eV (9%). Its effect on the mass differed by under 4% of the mass for nine in ten."], "members": [{"member": "1.56% of the P sites (6.7×10²⁰ cm⁻³)", "HSE06": 2.0, "r²SCAN": 2.0, "TASK": 2.0, "LAK": 3.0}, {"member": "3.12% of the P sites (1.3×10²¹ cm⁻³)", "HSE06": 4.0, "r²SCAN": 5.0, "TASK": 4.0, "LAK": 5.0}, {"member": "6.25% of the P sites (2.7×10²¹ cm⁻³)", "HSE06": 0.0, "r²SCAN": 2.0, "TASK": 2.0, "LAK": 2.0}], "agreement": {"margin": 8.0, "all methods": {"on_each_member's_sign": {"agree": 0, "disagree": 0, "too_close_to_tell": 3}, "on_each_pair's_order": {"agree": 0, "disagree": 0, "too_close_to_tell": 3}}, "r²SCAN against HSE06": {"on_each_member's_sign": {"agree": 0, "disagree": 0, "too_close_to_tell": 3}, "on_each_pair's_order": {"agree": 0, "disagree": 0, "too_close_to_tell": 3}, "mean_difference": 1.0, "mean_absolute_difference_as_percent_of_the_mean_size": null, "mean_absolute_difference_in_changes_between_members_as_percent_of_their_mean_size": null}, "TASK against HSE06": {"on_each_member's_sign": {"agree": 0, "disagree": 0, "too_close_to_tell": 3}, "on_each_pair's_order": {"agree": 0, "disagree": 0, "too_close_to_tell": 3}, "mean_difference": 0.667, "mean_absolute_difference_as_percent_of_the_mean_size": null, "mean_absolute_difference_in_changes_between_members_as_percent_of_their_mean_size": null}, "LAK against HSE06": {"on_each_member's_sign": {"agree": 0, "disagree": 0, "too_close_to_tell": 3}, "on_each_pair's_order": {"agree": 0, "disagree": 0, "too_close_to_tell": 3}, "mean_difference": 1.33, "mean_absolute_difference_as_percent_of_the_mean_size": null, "mean_absolute_difference_in_changes_between_members_as_percent_of_their_mean_size": null}}}, {"quantity": "the lattice's mean linear strain over the dopants' density, in Å³", "methods_and_checks": ["r²SCAN in VASP 6.6.1 (our patched build): the stress of an ordered supercell, relaxed at the undoped lattice, over the host's stiffness. Against measured lattices, for 17 dopants in Si, Ge, diamond, GaAs, GaSb and two oxides, the median error in the strain over the dopants' density was 0.25 Å³, or 9%, with every sign right, which passed our check. In those oxides, Nb's in SrTiO₃ was 1% too large, and Sn's in In₂O₃ 37% too small. It has no layered host."], "members": [{"member": "1.56% of the P sites (6.7×10²⁰ cm⁻³)", "r²SCAN": 1.34}, {"member": "3.12% of the P sites (1.3×10²¹ cm⁻³)", "r²SCAN": 1.36}, {"member": "6.25% of the P sites (2.7×10²¹ cm⁻³)", "r²SCAN": 1.42}]}]}